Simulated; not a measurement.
{"formula": "Zn2Sn2SbAs3", "space_group": "C2", "property": "electric field gradients and quadrupole couplings", "method": {"name": "r²SCAN+rVV10", "program": "dft", "known_error": "In our tests on 74 crystals, 83 quadrupole couplings of various elements lay typically 10% from the measured ones, and within 25% four times in five, though small ones can be far off."}, "notes": ["The gradients are for atoms at rest. Vzz is the tensor's principal value of largest size. A coupling is the size of eQVzz/h, for the isotope's tabulated quadrupole moment Q (Stone, IAEA, INDC(NDS)-0833, 2021). A site's number counts its element's sites in the structure's order.", "Spin–orbit coupling is left out, which can move the gradients at and beside Sn and Sb. In our tests it moved some heavy elements' by next to nothing, and Bi's in Bi₂Se₃ by over half.", "The remaining notes are on the crystal's structure and ground state.", "The ground state's two gaps alone don't show whether spin–orbit coupling has inverted the bands.", "With spin–orbit coupling a gap in r²SCAN+rVV10 is usually too narrow, unless the bands are inverted, so it needn't be nearer the real one than the gap without."], "caution": "The crystal's structure or ground state is in some doubt; see the notes after the results.", "structure": {"cell": {"a": 13.328, "b": 5.943, "c": 5.956, "beta": 116.46}, "sites": [["Zn", "4c", 0.1314, 0, 0.8672], ["Sn", "4c", 0.1276, 0.4761, 0.3874], ["Sb", "2a", 0, 0.7682, 0], ["As", "2b", 0, 0.2106, 0.5], ["As", "4c", 0.2498, 0.7372, 0.7707]], "relaxed_in": "r²SCAN+rVV10", "starting_structure": "a calculated one from the Open Quantum Materials Database"}, "values": {"sites": {"Zn": {"Vzz_1e21_V_per_m2": 0.99, "asymmetry": 0.47, "isotope": "67Zn", "quadrupole_coupling_size_MHz": 2.92, "highest_NQR_line_MHz": 0.841}, "Sn": {"Vzz_1e21_V_per_m2": -2.5, "asymmetry": 0.29}, "Sb": {"Vzz_1e21_V_per_m2": -27.0, "asymmetry": 0.59, "isotope": "121Sb", "quadrupole_coupling_size_MHz": 355, "highest_NQR_line_MHz": 100}, "As1": {"Vzz_1e21_V_per_m2": -15.7, "asymmetry": 0.7, "Vzz_axis": "at 31° to its shortest bond (to Zn)", "isotope": "75As", "quadrupole_coupling_size_MHz": 118, "highest_NQR_line_MHz": 63.7}, "As2": {"Vzz_1e21_V_per_m2": -16.0, "asymmetry": 0.58, "Vzz_axis": "at 35° to its shortest bond (to Zn)", "isotope": "75As", "quadrupole_coupling_size_MHz": 120, "highest_NQR_line_MHz": 63.5}}}, "ground_state": {"method": "r²SCAN+rVV10", "program": "dft", "energy_above_hull_meV_per_atom": 14, "magnetic_order": "none"}, "notes_on_the_results": {"notes": ["By Löwdin's projections, As1's p orbital along the axis of Vzz holds 1.59 electrons, and the two across it 1.21 each on average; As2's p orbital along the axis of Vzz holds 1.58 electrons, and the two across it 1.21 each on average. These counts move charge from anions to cations, so they compare only between sites with like neighbours, and to about 0.03 electron. In our tests such counts followed large changes of a gradient, but not always those of about 10%.", "The remaining notes are on the crystal's structure and ground state.", "In r²SCAN+rVV10, a gap as narrow as this crystal's is often half the real one, or less."]}, "run_times": {"this_property": ["r²SCAN+rVV10 single point with electric field gradients (8 atoms, 200 k-points): 34 s on 4 vCPUs (AMD EPYC).", "r²SCAN+rVV10 single point (8 atoms, 200 k-points): 45 s on 4 vCPUs (AMD EPYC).", "Together these used 5.3 vCPU-minutes."]}}